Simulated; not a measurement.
{"formula": "Hg3SnSe2F6", "space_group": "C2/m", "property": "orbital make-up of the electronic states", "method": {"name": "r²SCAN, with Löwdin's projections of the states", "program": "our DFT code", "known_error": "In our tests on 61 crystals, our DFT code and VASP agreed within 0.05 eV on a centre and 1 point on a share nine times in ten, but another choice of orbitals often changes a share by 10 to 60% of itself, and typically moves a centre by 0.1 eV, or by 0.3 for an early metal's d and 0.7 for a metal's p."}, "notes": ["Our DFT code projects the states on free atoms' orbitals, made orthogonal by Löwdin's method, and our own script averages over energy, so counts and shares are approximate.", "A shell's centre is the mean energy of the middle 80% of its filled states, over all its element's atoms, and its marks are the means around their 10% and 90% points. Its count includes its share of the bonds, so a formally empty shell has one too.", "What a shell has below the lowest energy that is counted, as in the 2s bands of N, O and F, is left out, so its count can be short.", "Energies are from the valence-band top, and states are counted down to −12 eV, or −17 for Hg 5d and Sn 5s. A shell may have gaps between its marks, so its centre is a mean and needn't be a level. Weight in a distant band can pull a mark far out, and the centre too.", "The shares of the highest filled and the lowest empty state are means over any states that are degenerate with them. Those within 0.3 eV can differ, since a flatter band nearby can outweigh that state.", "These states are calculated without spin–orbit coupling, which would split Hg 5d, Se 4p and Sn 5p.", "The remaining notes are on the crystal's structure and ground state.", "The gap of a halide in r²SCAN is typically 25 to 35% too narrow, by our tests."], "caution": "Some of these results are doubtful; see the notes after them.", "structure": {"cell": {"a": 13.493, "b": 7.094, "c": 4.939, "beta": 103.73}, "sites": [["Hg", "2a", 0, 0, 0], ["Hg", "4f", 0.25, 0.25, 0.5], ["Sn", "2d", 0, 0.5, 0.5], ["Se", "4i", 0.1914, 0, 0.1389], ["F", "4i", 0.3982, 0, 0.7294], ["F", "8j", 0.0797, 0.2956, 0.7244]], "relaxed_in": "r²SCAN", "starting_structure": "a calculated one from the Alexandria database"}, "values": {"filled_shells": {"Hg 5d": {"electrons_per_atom": 9.9, "centre_eV": -4.86, "lower_mark_eV": -5.7, "upper_mark_eV": -3.7}, "Sn 5s": {"electrons_per_atom": 0.5, "centre_eV": -6.3, "lower_mark_eV": -6.4, "upper_mark_eV": -5.5}, "Sn 5p": {"electrons_per_atom": 0.7, "centre_eV": -3.81, "lower_mark_eV": -4.8, "upper_mark_eV": -2.6}, "Se 4p": {"electrons_per_atom": 4.6, "centre_eV": -1.26, "lower_mark_eV": -5.3, "upper_mark_eV": -0.1}, "F 2p": {"electrons_per_atom": 5.7, "centre_eV": -2.48, "lower_mark_eV": -4.5, "upper_mark_eV": -1.3}}, "shares_within_0.3_eV_of_the_valence_band_top_percent": {"Se 4p": 80, "F 2p": 6, "Hg 5d": 6, "the rest": 8}, "shares_within_0.3_eV_of_the_conduction_band_bottom_percent": {"Se 4p": 38, "Hg 5d": 6, "Sn 5s": 4, "F 2p": 2, "Sn 5p": 1, "the rest": 49}, "shares_of_the_highest_filled_state_percent": {"Se 4p": 81, "Hg 5d": 8, "F 2p": 4, "the rest": 8}, "shares_of_the_lowest_empty_state_percent": {"Se 4p": 39, "Hg 5d": 8, "Sn 5s": 5, "F 2p": 1, "the rest": 47}}, "ground_state": {"method": "r²SCAN", "program": "our DFT code", "energy_above_hull_meV_per_atom": 0, "magnetic_order": "none"}, "notes_on_the_results": {"notes": ["The rest of the states lies in shells that aren't named, such as most elements' outer s, or in no orbital, as between the atoms. At the conduction-band bottom it is so large that the named shells are a poor description. Most metals' empty p shells aren't projected on, so their neighbours' counts and shares take in part of that weight."]}, "run_times": {"this_property": ["Our DFT code, r²SCAN single point with density of states (12 atoms, 96 k-points, 972-point k-mesh for the density of states): 50 s on 16 vCPUs (Intel Xeon)."]}}